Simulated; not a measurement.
{"formula": "SrTaO2N", "space_group": "I4/mcm", "property": "large polarons", "method": {"name": "r²SCAN, by Fröhlich's model and Feynman's solution of it, from the band masses, the Born charges and the vibrations at Γ", "program": "dft", "known_error": "In our tests on six simple semiconductors and halides, the electrons' coupling lay within 20% of the value that follows from measurements in five (listed by Devreese, arXiv:cond-mat/0004497) and was half of it in CuCl (whose measured phonon we took from memory), and holes, edges of d or f bands and compounds of Pb, Bi or Po weren't tested."}, "notes": ["Spin–orbit coupling is left out. Where an edge is made of the levels of Ta, other than s levels, it can change that carrier's mass severalfold, and the other values change with the mass.", "Masses are in electron masses, at the polar phonons' energy from each band edge, and α is the Fröhlich coupling. The model leaves out short-range forces, which can trap a carrier whatever its α.", "The remaining notes are on the crystal's structure and ground state.", "A real form can lie above another if it is made at high pressure or temperature. DFT can also misrank two forms, as r²SCAN puts rutile above anatase, and hcp Co above bcc.", "The gap in r²SCAN is typically 20 to 30% too narrow, by our tests."], "caution": "Some of these results are doubtful; see the notes after them.", "values": {"electron_frohlich_coupling": null, "electron_polaron_binding_meV": null, "electron_polaron_mass_m_e": null, "hole_frohlich_coupling": null, "hole_polaron_binding_meV": null, "hole_polaron_mass_m_e": null, "mean_longitudinal_polar_phonon_meV": null}, "structure": {"cell": {"a": 5.621, "c": 8.191}, "sites": [["Sr", "4b", 0, 0.5, 0.25], ["Ta", "4c", 0, 0, 0], ["O", "8h", 0.2026, 0.7026, 0], ["N", "4a", 0, 0, 0.25]], "relaxed_in": "r²SCAN", "starting_structure": "a calculated one from the Materials Project"}, "ground_state": {"method": "r²SCAN", "program": "dft", "energy_above_hull_meV_per_atom": 48, "magnetic_order": "none"}, "notes_on_the_results": {"notes": ["A vibration at Γ is imaginary, at 256i cm⁻¹, so the crystal would distort. That vibration's kinetic energy is 37% O, 35% N and 26% Ta.", "ε∞ is 7.28. What follows is for the undistorted crystal, and leaves out any vibration that stays imaginary with the long wave's own field. By the others, 1/ε∞ − 1/ε₀, as a mean over directions, is 0.153. The longitudinal polar modes that screen most lie between 54 and 97 meV. Of all this, only ε∞ counts as a value.", "Electrons, at Γ: the conductivity mass is 0.51, and α uses ⟨√m⟩² = 0.62. Summed over the polar modes, α is 1.59, and with a mean phonon of 76 meV the length √(ħ/2mω) is 9.0 Å. The polaron is bound by 122 meV, and its mass is 0.76. With the band's anisotropy, the coupling is taken to add to the polaron's mass as α = 2.04 would in a round band. By direction and band, the masses run from about 0.34 to 2.8 or more, so one mass stands for them only roughly. None of these numbers for the electrons counts as a value, since the crystal would distort.", "Holes, at Γ: the conductivity mass is 0.38, and α uses ⟨√m⟩² = 0.61. Summed over the polar modes, α is 1.72, and with a mean phonon of 75 meV the length √(ħ/2mω) is 9.1 Å. The polaron is bound by 132 meV, and its mass is 0.63. With the band's anisotropy, the coupling is taken to add to the polaron's mass as α = 2.49 would in a round band. By direction and band, the masses run from about 0.15 to 2.4 or more, so one mass stands for them only roughly. None of these numbers for the holes counts as a value, since the crystal would distort.", "With so narrow a calculated gap, ε∞ and a light band's mass can be far off, and the polarons' values with them.", "The remaining notes are on the crystal's structure and ground state.", "The crystal lies 48 meV per atom above another structure of this formula, one from the Materials Project in space group Pmc2_1."]}, "run_times": {"this_property": ["r²SCAN DFPT Γ-point phonons, permittivity and Born charges with their ground state (10 atoms, 200 k-points, 8×8×8 k-mesh for the density and further k-points of its own for the field's response): 44 s on 16 vCPUs (AMD EPYC).", "r²SCAN single point with band energies, 6 runs (10 atoms, 75 k-points): from 4 s (bands at 1 k-point) to 7 s (bands at 49 k-points) on 4 vCPUs (AMD EPYC), summing to 29 s.", "Together these used 14 vCPU-minutes."]}}